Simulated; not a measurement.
{"formula": "Tm2RuB6", "space_group": "Pbam", "property": "Mössbauer parameters", "of": {"nucleus": "99Ru"}, "method": {"name": "r²SCAN", "program": "our DFT code", "known_error": "In our tests its isomer shifts missed 11 measured ones by 0.06 mm/s on average, of a range of 1.9."}, "notes": ["The parameters are for atoms at rest. Velocities are for the γ ray of 89.4 keV. The coupling is eQVzz, for the excited level's tabulated quadrupole moment Q of +231 mb (Stone, IAEA, INDC(NDS)-0833, 2021).", "The isomer shift is against Ru metal, from the density at the nucleus by a straight line that is fitted to the measured shifts of 11 sites. Four of those are complex ions, which we calculated in salts of our own choice. We haven't compared this nucleus's calculated couplings with measured ones. Any hyperfine field from the 4f moments of Tm is left out.", "The remaining notes are on the crystal's structure and ground state.", "Tm is calculated as trivalent, with its 4f electrons held in the core, so their moment and levels are left out. Its PAW file is pslibrary's, regenerated with an added f projector that was set by agreement with VASP."], "values": {"sites": {"Ru": {"isomer_shift_mm_per_s": -0.21, "quadrupole_coupling_mm_per_s": -0.24, "Vzz_1e21_V_per_m2": -3.13, "asymmetry": 0.09, "Vzz_axis": "at 54° to its shortest bond (to B)"}}}, "structure": {"cell": {"a": 9.039, "b": 11.399, "c": 3.607}, "sites": [["Tm", "4g", 0.0562, 0.1272, 0], ["Tm", "4g", 0.1786, 0.4143, 0], ["Ru", "4g", 0.1377, 0.679, 0], ["B", "4h", 0.0176, 0.2871, 0.5], ["B", "4h", 0.0535, 0.5667, 0.5], ["B", "4h", 0.1086, 0.97, 0.5], ["B", "4h", 0.1314, 0.8152, 0.5], ["B", "4h", 0.2088, 0.2341, 0.5], ["B", "4h", 0.2482, 0.5798, 0.5]], "relaxed_in": "r²SCAN", "starting_structure": "a calculated one from the Materials Project"}, "ground_state": {"method": "r²SCAN", "program": "our DFT code", "energy_above_hull_meV_per_atom": 0, "magnetic_order_without_4f_moments": "none"}, "notes_on_the_results": {"notes": ["By Löwdin's projections, Ru's d orbitals hold 7.06 electrons, and dxy + dx²−y² − (dxz + dyz)/2 − dz² is −0.16, with z along the axis of Vzz. These counts move charge from anions to cations, so they compare only between sites with like neighbours, and to about 0.03 electron. A positive imbalance makes Vzz more positive, but uneven p orbitals, which aren't counted, often outweigh it."]}, "run_times": {"this_property": ["Our DFT code, r²SCAN single point with electric field gradients, 2 runs (36 atoms): 12 s (144 k-points) and 21 s (280 k-points) on 16 vCPUs (AMD EPYC).", "Our DFT code, r²SCAN single point (36 atoms, 240 k-points): 33 s on 16 vCPUs (AMD EPYC).", "Together these used 18 vCPU-minutes."]}}